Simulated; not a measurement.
{"formula": "K3ReO2(CN)4", "space_group": "P-1", "property": "orbital make-up of the electronic states", "method": {"name": "r²SCAN, with Löwdin's projections of the states", "program": "our DFT code", "known_error": "In our tests on 61 crystals, our DFT code and VASP agreed within 0.05 eV on a centre and 1 point on a share nine times in ten, but another choice of orbitals often changes a share by 10 to 60% of itself, and typically moves a centre by 0.1 eV, or by 0.3 for an early metal's d and 0.7 for a metal's p."}, "notes": ["Our DFT code projects the states on free atoms' orbitals, made orthogonal by Löwdin's method, and our own script averages over energy, so counts and shares are approximate.", "A shell's centre is the mean energy of the middle 80% of its filled states, over all its element's atoms, and its marks are the means around their 10% and 90% points. Its count includes its share of the bonds, so a formally empty shell has one too.", "What a shell has below the lowest energy that is counted, as in the 2s bands of N, O and F, is left out, so its count can be short.", "Energies are from the valence-band top, and states are counted down to −12 eV, or −17 for K 3p. A shell may have gaps between its marks, so its centre is a mean and needn't be a level. Weight in a distant band can pull a mark far out, and the centre too.", "The shares of the highest filled and the lowest empty state are means over any states that are degenerate with them. Those within 0.3 eV can differ, since a flatter band nearby can outweigh that state.", "The rest of the states lies in shells that aren't named, such as most elements' outer s, or in no orbital, as between the atoms. Most metals' empty p shells aren't projected on, so their neighbours' counts and shares take in part of that weight.", "These states are calculated without spin–orbit coupling, which would split Re 5d.", "The remaining notes are on the crystal's structure and ground state.", "The gap in r²SCAN is typically 20 to 30% too narrow, by our tests."], "caution": "The crystal's structure or ground state is in some doubt; see the notes after the results.", "values": {"filled_shells": {"K 3p": {"electrons_per_atom": 6.0, "centre_eV": -12.0, "lower_mark_eV": -12.2, "upper_mark_eV": -11.7}, "Re 5d": {"electrons_per_atom": 4.9, "centre_eV": -3.55, "lower_mark_eV": -6.8, "upper_mark_eV": 0.0}, "C 2p": {"electrons_per_atom": 2.5, "centre_eV": -3.45, "lower_mark_eV": -6.4, "upper_mark_eV": -2.2}, "O 2p": {"electrons_per_atom": 4.8, "centre_eV": -2.63, "lower_mark_eV": -4.8, "upper_mark_eV": -1.3}, "N 2p": {"electrons_per_atom": 3.6, "centre_eV": -2.99, "lower_mark_eV": -4.6, "upper_mark_eV": -1.9}}, "shares_within_0.3_eV_of_the_valence_band_top_percent": {"Re 5d": 67, "N 2p": 32, "the rest": 1}, "shares_within_0.3_eV_of_the_conduction_band_bottom_percent": {"Re 5d": 49, "O 2p": 40, "N 2p": 6, "C 2p": 2, "the rest": 3}, "shares_of_the_highest_filled_state_percent": {"Re 5d": 65, "N 2p": 34, "the rest": 1}, "shares_of_the_lowest_empty_state_percent": {"Re 5d": 48, "O 2p": 39, "N 2p": 5, "C 2p": 3, "the rest": 5}}, "structure": {"cell": {"a": 6.315, "b": 6.968, "c": 7.45, "alpha": 107.87, "beta": 110.14, "gamma": 104.72}, "sites": [["K", "1a", 0, 0, 0], ["K", "2i", 0.4588, 0.6648, 0.3032], ["Re", "1g", 0, 0.5, 0.5], ["C", "2i", 0.1007, 0.4022, 0.7487], ["C", "2i", 0.3259, 0.7935, 0.6712], ["O", "2i", 0.1608, 0.3643, 0.3897], ["N", "2i", 0.1549, 0.3421, 0.8808], ["N", "2i", 0.4914, 0.0521, 0.2532]], "relaxed_in": "r²SCAN", "starting_structure": "a measured one from the Crystallography Open Database"}, "ground_state": {"method": "r²SCAN", "program": "our DFT code", "energy_above_hull_meV_per_atom": 126, "magnetic_order": "none"}, "notes_on_the_results": {"notes": ["The highest energy at which K 3p holds most of the states is −11.71 eV, and the next band begins 4.05 eV above that.", "The remaining notes are on the crystal's structure and ground state.", "Learned potentials relaxed some other structures of this formula and put them higher, and DFT didn't calculate them, so one may still be lower."]}, "run_times": {"this_property": ["Our DFT code, r²SCAN single point with density of states (14 atoms, 80 k-points, 810-point k-mesh for the density of states): 40 s on 16 vCPUs (AMD EPYC)."]}}